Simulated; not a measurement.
{"material": "ZrO2 with La on 3.12% of the cation sites, Al on 3.12% of the cation sites and compensating vacancies on 1.56% of the O sites, stress-free", "series": ["Fluorite oxides with 1 La on cation sites, 1 Al on cation sites and 1 anion vacancy, in a cell of 32 formula units, stress-free: the host changes", "ZrO2 with 1 La on cation sites, 1 X on cation sites and 1 anion vacancy, in a cell of 32 formula units, stress-free: the element X changes", "ZrO2 with n La on cation sites, n Al on cation sites and n anion vacancies, in a cell of 32 formula units, stress-free: the number n changes"], "method": "Plane-wave PAW DFT in our DFT code, with static nuclei, in a neutral periodic cell of 32 formula units, Zr30LaAlO63. Structures were searched with the learned potential PET-MAD, which also proposed the steps, and relaxed on r²SCAN+rVV10's forces at the k-point (¼, ¼, ¼). Values in r²SCAN, PBEsol and LDA are each relaxed again in that functional, on its own lattice, and HSE06's are single points on the r²SCAN+rVV10 structures. Energies, gaps and charges are taken on four k-points that include Γ, after a search for lower electronic states, which also tries spin in the main method, and in the others if the gap is narrow. A gap is between the last filled and the first empty level there, a defect's included. The smooth cutoff is centred at 570 eV, or 510 eV in HSE06. The cell's edges are free and its angles held, but for the monoclinic phase's own. The polar phase's long axis is a, its polar and spacer layers alternate along b, and its polar axis is c. Space groups are those of the pure oxides. Each phase was tested for a plateau by relaxing its atoms further, towards 0.001 eV/Å, and then its cell if they moved, and any fall of over 0.5 meV per formula unit was kept. The cations are in one fixed quasi-random arrangement. Coordinations are Hoppe's effective ones, with their weighted bond lengths. PET-MAD tried each compensating vacancy or guest anion on each site in turn, separately in each stress-free phase. The search for the tetragonal phase leans against forms in which Hf and Zr lose their eighth bond, and of two searches for a sevenfold phase, one that keeps it whole is preferred to one that half collapses. Two cells' levels are lined up by the mean electrostatic potential at their O atoms. There is no vibrational, surface or interface energy.", "known_errors": ["The checks against measurements give mean differences, for r²SCAN+rVV10 unless another method is named. Our marks were set beforehand. A value's is in brackets, and changes between compositions or stresses have to be within 50% of their size, with 80% going the right way.", "The polar phase's lattice constants, against measured ones of HfO2 with Ce, Y or Zr and of ZrO2: 0.6% off on 16 values (mark 1%). This met our marks.", "The HSE06 gap, against a film of Hf0.5Zr0.5O2: 6% too high on 1 value (mark 10%). This met our marks.", "The tetragonal phase's energy over the monoclinic's at 0 K, against the heats of that change in hot HfO2 and ZrO2: 28% too high on 2 values (mark 30%); the change is 98% off. This missed our marks.", "Whether the dopants with which one lab found a high remanent polarisation (Y, La, Sr, Ba, Nd, Sm and Er) favour polar over monoclinic HfO2, at 6.25%, more than those with a low one (Al, Ga, In, Mg, Co and Ni): 42 of 42 pairs go the right way. This met our marks. The order within either group wasn't tested.", "Which way HfO2's phases move with more Y, Sr, Ba, Mg or Ce, against experiment: 5 of 6 go the right way. This met our marks. The wrong one is Mg's.", "Other dopants weren't checked, nor the effects of vacancies or strain.", "VASP's r²SCAN+rVV10 differs by 6% on 23 energies (of 36 meV per formula unit on average).", "In undoped crystals, on 33 energies (of 47 meV per formula unit on average), the differences from the RPA are 6% for r²SCAN+rVV10, 33% for r²SCAN, 13% for PBEsol, 35% for LDA and 50% for HSE06.", "A doped cell's stress-free phases are searched twice, the second time harder. So a lower form may remain.", "Another quasi-random arrangement of the dopants changed 84 energies between phases by 24% on average, and 28 meV per formula unit at most."], "energy_over_the_polar_phase_meV_per_formula_unit": {"monoclinic (P2₁/c)": {"r²SCAN+rVV10": -18.1, "r²SCAN": -35.0, "PBEsol": -36.5, "LDA": -22.3, "HSE06": -49.7, "methods_agree_on_the_sign": "yes"}, "antipolar orthorhombic (Pbca)": {"r²SCAN+rVV10": -16.9, "r²SCAN": -12.9, "PBEsol": -14.8, "LDA": -17.3, "HSE06": -10.9, "methods_agree_on_the_sign": "yes"}, "tetragonal (P4₂/nmc)": {"r²SCAN+rVV10": -12.4, "r²SCAN": -11.5, "PBEsol": -12.8, "LDA": -27.1, "HSE06": -13.3, "methods_agree_on_the_sign": "yes"}}, "lowest_of_these": {"r²SCAN+rVV10": "monoclinic or antipolar (within 2 meV)", "r²SCAN": "monoclinic", "PBEsol": "monoclinic", "LDA": "tetragonal", "HSE06": "monoclinic"}, "r²SCAN+rVV10_over_the_polar_phase_in_two_other_quasi_random_arrangements_searched_once_meV_per_formula_unit": [{"monoclinic": -0.9, "antipolar": -12.0, "tetragonal": -6.7}, {"monoclinic": -24.5, "antipolar": -9.2, "tetragonal": -16.8}], "changes": {"from": "ZrO2, stress-free", "the monoclinic (P2₁/c) phase's energy over the polar phase's, in meV per formula unit": {"r²SCAN+rVV10": 16.1, "r²SCAN": 15.4, "PBEsol": 16.2, "LDA": 17.2, "HSE06": 13.0, "methods_agree_on_the_sign": "yes"}, "the antipolar orthorhombic (Pbca) phase's energy over the polar phase's, in meV per formula unit": {"r²SCAN+rVV10": -3.1, "r²SCAN": -2.9, "PBEsol": -3.6, "LDA": -4.1, "HSE06": -3.5, "methods_agree_on_the_sign": "yes"}, "the tetragonal (P4₂/nmc) phase's energy over the polar phase's, in meV per formula unit": {"r²SCAN+rVV10": -39.2, "r²SCAN": -41.9, "PBEsol": -38.8, "LDA": -37.2, "HSE06": -45.0, "methods_agree_on_the_sign": "yes"}, "the polar phase's gap, in eV": {"r²SCAN+rVV10": -0.5, "r²SCAN": -0.49, "PBEsol": -0.44, "LDA": -0.47, "HSE06": -0.54, "methods_agree_on_the_sign": "yes"}, "the polar phase's last filled and first empty levels, in eV": {"HSE06": [0.05, -0.5]}}, "phases": {"polar orthorhombic (Pca2₁)": {"search": "PET-MAD relaxed 91 starts, of which 91 kept this phase, and r²SCAN+rVV10 refined 18.", "r²SCAN+rVV10": {"a_b_c_A": [5.27, 5.047, 5.1], "volume_per_cation_site_A3": 33.91, "by_element": {"La": {"coordination": 6.3, "bond_A": 2.414, "bader_charge_e": 2.12}, "Zr": {"coordination": 6.7, "bond_A": 2.143, "bader_charge_e": 2.69}, "Al": {"coordination": 4.7, "bond_A": 1.902, "bader_charge_e": 2.58}, "O": {"coordination": 3.3, "bond_A": 2.135, "bader_charge_e": -1.35}}, "mean_anion_shifts_from_fluorite_A": {"tetragonal_along_a": 0.344, "polar_along_c": 0.281, "antipolar_along_c": 0.31}, "rms_shift_from_the_pure_phase_A": 0.15}, "r²SCAN": {"a_b_c_A": [5.284, 5.061, 5.117]}, "PBEsol": {"a_b_c_A": [5.256, 5.04, 5.089]}, "LDA": {"a_b_c_A": [5.212, 5.004, 5.046]}, "gap_eV": {"r²SCAN+rVV10": 3.9, "r²SCAN": 3.91, "PBEsol": 3.43, "LDA": 3.43, "HSE06": 4.98}, "lowest_sites_found": [{"what": "anion vacancy", "bonded_sites": ["La", "Zr", "Zr"], "nearest_dopant_A": 2.0}]}, "monoclinic (P2₁/c)": {"search": "PET-MAD relaxed 91 starts, of which 91 kept this phase, and r²SCAN+rVV10 refined 17.", "r²SCAN+rVV10": {"a_b_c_A": [5.317, 5.137, 5.209], "angles_deg": [90.0, 90.0, 98.8], "volume_per_cation_site_A3": 35.16, "by_element": {"La": {"coordination": 5.9, "bond_A": 2.367, "bader_charge_e": 2.13}, "Zr": {"coordination": 6.6, "bond_A": 2.137, "bader_charge_e": 2.68}, "Al": {"coordination": 5.5, "bond_A": 1.963, "bader_charge_e": 2.6}, "O": {"coordination": 3.4, "bond_A": 2.135, "bader_charge_e": -1.35}}}, "r²SCAN": {"a_b_c_A": [5.345, 5.157, 5.209], "angles_deg": [90.0, 90.0, 98.9]}, "PBEsol": {"a_b_c_A": [5.31, 5.133, 5.197], "angles_deg": [90.0, 90.0, 99.1]}, "LDA": {"a_b_c_A": [5.255, 5.09, 5.167], "angles_deg": [90.0, 90.0, 99.0]}, "gap_eV": {"r²SCAN+rVV10": 3.8, "r²SCAN": 3.86, "PBEsol": 3.36, "LDA": 3.31, "HSE06": 4.84}, "last_filled_and_first_empty_levels'_shifts_from_the_polar_phase_eV": {"HSE06": [0.04, -0.1]}, "lowest_sites_found": [{"what": "anion vacancy", "bonded_sites": ["La", "Zr", "Zr"], "nearest_dopant_A": 2.1}]}, "antipolar orthorhombic (Pbca)": {"search": "PET-MAD relaxed 91 starts, of which 91 kept this phase, and r²SCAN+rVV10 refined 8.", "r²SCAN+rVV10": {"a_b_c_A": [5.252, 5.033, 5.091], "volume_per_cation_site_A3": 33.64, "by_element": {"La": {"coordination": 6.6, "bond_A": 2.433, "bader_charge_e": 2.13}, "Zr": {"coordination": 6.7, "bond_A": 2.145, "bader_charge_e": 2.68}, "Al": {"coordination": 5.6, "bond_A": 1.964, "bader_charge_e": 2.59}, "O": {"coordination": 3.3, "bond_A": 2.138, "bader_charge_e": -1.35}}}, "r²SCAN": {"a_b_c_A": [5.262, 5.046, 5.105]}, "PBEsol": {"a_b_c_A": [5.241, 5.023, 5.079]}, "LDA": {"a_b_c_A": [5.202, 4.987, 5.038]}, "gap_eV": {"r²SCAN+rVV10": 4.07, "r²SCAN": 4.1, "PBEsol": 3.61, "LDA": 3.61, "HSE06": 5.16}, "last_filled_and_first_empty_levels'_shifts_from_the_polar_phase_eV": {"HSE06": [-0.05, 0.14]}, "lowest_sites_found": [{"what": "anion vacancy", "bonded_sites": ["La", "Zr", "Zr"], "nearest_dopant_A": 2.0}]}, "tetragonal (P4₂/nmc)": {"search": "PET-MAD relaxed 99 starts, of which 99 kept this phase, and r²SCAN+rVV10 refined 18.", "r²SCAN+rVV10": {"a_b_c_A": [5.195, 5.095, 5.1], "volume_per_cation_site_A3": 33.75, "by_element": {"La": {"coordination": 7.7, "bond_A": 2.444, "bader_charge_e": 2.15}, "Zr": {"coordination": 6.6, "bond_A": 2.149, "bader_charge_e": 2.69}, "Al": {"coordination": 4.0, "bond_A": 1.818, "bader_charge_e": 2.58}, "O": {"coordination": 3.2, "bond_A": 2.137, "bader_charge_e": -1.36}}, "rms_shift_from_the_pure_phase_A": 0.21, "share_of_Hf_and_Zr_with_eight_bonds_of_those_that_vacancies_allow": 0.84}, "r²SCAN": {"a_b_c_A": [5.232, 5.106, 5.115]}, "PBEsol": {"a_b_c_A": [5.173, 5.083, 5.087]}, "LDA": {"a_b_c_A": [5.076, 5.063, 5.056]}, "gap_eV": {"r²SCAN+rVV10": 4.44, "r²SCAN": 4.42, "PBEsol": 3.92, "LDA": 3.97, "HSE06": 5.57}, "last_filled_and_first_empty_levels'_shifts_from_the_polar_phase_eV": {"HSE06": [-0.09, 0.51]}, "lowest_sites_found": [{"what": "anion vacancy", "bonded_sites": ["Zr", "Zr", "Zr", "Zr"], "nearest_dopant_A": 4.3}]}, "non-polar orthorhombic (Pbcn)": {"search": "PET-MAD relaxed 171 starts, of which 46 kept this phase, and r²SCAN+rVV10 refined 5.", "not_found": "In r²SCAN+rVV10 it relaxed to a structure nearer to the tetragonal phase. It ended 0.28 Å rms from the pure tetragonal phase, with 3 atoms over 0.7 Å from its sites, and 15% of the way to the antipolar phase. That end lies at +3.0 meV per formula unit from the polar phase."}}, "r²SCAN+rVV10_structure_of_the_polar_phase": {"cell_A": [[10.539, 0.0, 0.0], [0.0, 10.094, 0.0], [0.0, 0.0, 10.199]], "fractional_positions": {"La": "0.0042 0.9880 0.0044", "Zr": "0.0182 0.0100 0.4971; 0.9906 0.2493 0.2482; 0.9874 0.2445 0.7514; 0.0217 0.5206 0.0049; 0.0174 0.5072 0.4921; 0.9860 0.7402 0.2545; 0.9895 0.7332 0.7264; 0.2352 0.0128 0.2547; 0.2373 0.0091 0.7519; 0.2623 0.2468 0.0018; 0.2679 0.2369 0.5038; 0.2343 0.5097 0.7453; 0.2695 0.7406 0.9979; 0.2702 0.7382 0.4904; 0.5156 0.0137 0.0009; 0.5187 0.0091 0.4974; 0.4813 0.2481 0.2509; 0.4847 0.2417 0.7504; 0.5088 0.5097 0.9994; 0.5162 0.5080 0.4977; 0.4796 0.7389 0.2468; 0.4836 0.7431 0.7458; 0.7362 0.0160 0.2451; 0.7368 0.0126 0.7456; 0.7667 0.2492 0.9998; 0.7680 0.2411 0.4990; 0.7339 0.5086 0.2513; 0.7343 0.5089 0.7515; 0.7478 0.7366 0.0084; 0.7630 0.7428 0.5018", "Al": "0.2333 0.4847 0.2832", "O": "0.1352 0.1500 0.1297; 0.1207 0.1511 0.3786; 0.1344 0.1418 0.6255; 0.1230 0.1577 0.8738; 0.0795 0.4297 0.1887; 0.1875 0.4080 0.4381; 0.0666 0.4135 0.6773; 0.1862 0.4205 0.9336; 0.1054 0.6916 0.1009; 0.1271 0.6338 0.3587; 0.1330 0.6455 0.6116; 0.1168 0.6480 0.8616; 0.0630 0.9234 0.2269; 0.1914 0.9150 0.4471; 0.0601 0.9153 0.7003; 0.1970 0.9106 0.9296; 0.3848 0.1120 0.1257; 0.3704 0.1036 0.3777; 0.3870 0.1040 0.6266; 0.3674 0.1086 0.8769; 0.3162 0.3511 0.1950; 0.4382 0.3349 0.4390; 0.3162 0.3382 0.6856; 0.4345 0.3397 0.9336; 0.3837 0.6148 0.1163; 0.3649 0.5928 0.3639; 0.3826 0.6053 0.6186; 0.3671 0.6068 0.8681; 0.3176 0.8459 0.1808; 0.4373 0.8357 0.4289; 0.3166 0.8380 0.6797; 0.4442 0.8430 0.9273; 0.6332 0.1485 0.1235; 0.6197 0.1447 0.3725; 0.6339 0.1464 0.6223; 0.6155 0.1439 0.8741; 0.5687 0.4107 0.1797; 0.6855 0.4104 0.4314; 0.5677 0.4133 0.6848; 0.6861 0.4191 0.9328; 0.6274 0.6429 0.1291; 0.6157 0.6456 0.3760; 0.6340 0.6443 0.6266; 0.6130 0.6455 0.8761; 0.5755 0.9054 0.1731; 0.6890 0.9106 0.4245; 0.5708 0.9098 0.6756; 0.7071 0.9145 0.9288; 0.8781 0.1220 0.1293; 0.8717 0.1052 0.3743; 0.8860 0.1073 0.6230; 0.8610 0.1218 0.8691; 0.8236 0.3483 0.1808; 0.9353 0.3406 0.4287; 0.8151 0.3416 0.6794; 0.9321 0.3582 0.9268; 0.8728 0.6058 0.1257; 0.8668 0.6093 0.3747; 0.8811 0.5979 0.6217; 0.8728 0.6475 0.8775; 0.8337 0.8537 0.1591; 0.9417 0.8296 0.4499; 0.8185 0.8403 0.6830"}}, "run_times": ["one phase's search with PET-MAD, and its r²SCAN+rVV10 relaxations in our DFT code, 20 runs (95 atoms): 218 to 2,299 s each on 8 vCPUs (AMD EPYC, Intel Xeon).", "tighter r²SCAN+rVV10 relaxations of the phases in our DFT code, 12 runs (95 atoms): 56 to 153 s each on 8 vCPUs (AMD EPYC, Intel Xeon).", "r²SCAN+rVV10 single points in our DFT code, with a search for lower electronic states and Bader charges (95 atoms): 1,094 s on 8 vCPUs (AMD EPYC).", "the phases, bands and saddle relaxed again in r²SCAN, in our DFT code, with steps from PET-MAD (95 atoms): 4,176 s on 8 vCPUs (Intel Xeon).", "tighter r²SCAN relaxations of the phases in our DFT code (95 atoms): 389 s on 8 vCPUs (Intel Xeon).", "r²SCAN single points in our DFT code, with a search for lower electronic states (95 atoms): 1,458 s on 8 vCPUs (Intel Xeon).", "the phases, bands and saddle relaxed again in PBEsol, in our DFT code, with steps from PET-MAD (95 atoms): 1,521 s on 8 vCPUs (AMD EPYC).", "tighter PBEsol relaxations of the phases in our DFT code (95 atoms): 145 s on 8 vCPUs (AMD EPYC).", "PBEsol single points in our DFT code, with a search for lower electronic states (95 atoms): 228 s on 8 vCPUs (Intel Xeon).", "the phases, bands and saddle relaxed again in LDA, in our DFT code, with steps from PET-MAD (95 atoms): 1,652 s on 8 vCPUs (AMD EPYC).", "tighter LDA relaxations of the phases in our DFT code (95 atoms): 217 s on 8 vCPUs (Intel Xeon).", "LDA single points in our DFT code, with a search for lower electronic states (95 atoms): 224 s on 8 vCPUs (Intel Xeon).", "HSE06 single points in our DFT code, with a search for lower electronic states (95 atoms): 1,440 s on 16 vCPUs (AMD EPYC).", "r²SCAN+rVV10 single points in our DFT code, with a search for lower electronic states, 2 runs (95 atoms): 230 to 326 s each on 8 vCPUs (Intel Xeon).", "HSE06 single points in our DFT code, with a search for lower electronic states, 2 runs (95 atoms): 12 s each on one H100."]}